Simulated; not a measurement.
{"formula": "TlZn2F5", "space_group": "Cmcm", "property": "relaxed structure and formation energy", "method": {"name": "r²SCAN", "program": "our DFT code", "known_error": "On oxides and halides in our tests, it missed measured formation enthalpies by 0.07 eV per atom and volumes by 1% on average. Its competing phases and elements may have used any of our builds. Put on one zero, their energies agreed within 0.13 meV per atom in nine of ten, but about one magnetic run in fifty ended in another state."}, "notes": ["The values with spin–orbit coupling rest on a further run, with no atom moved. All the others leave it out. In our tests on six compounds, our DFT code and VASP differed by 0.01 eV per atom on average in the coupling's effect on the formation energy.", "The hull is built from a list of measured and predicted phases of these elements, in the same method. Most of those were relaxed by a learned potential and then loosely by DFT, which in a few left the potential's cell as it was.", "Without spin–orbit coupling, which lowers free atoms of Tl, Pb, Bi and Po, the cohesive energy is too high.", "A label such as F1 counts that element's sites, in the structure's order.", "The formation energy is relative to hcp Tl, hcp Zn and F₂ molecules.", "Our list of phases has no other structure of this formula, so none was compared.", "Without spin–orbit coupling, the gap in r²SCAN of a halide of Tl or Pb is typically about 10% too narrow."], "structure": {"cell": {"a": 4.244, "b": 10.046, "c": 10.553}, "sites": [["Tl", "4c", 0, 0.0457, 0.25], ["Zn", "8f", 0, 0.3539, 0.0608], ["F", "4c", 0, 0.3122, 0.25], ["F", "8f", 0, 0.1768, 0.533], ["F", "8f", 0, 0.4508, 0.6057]], "relaxed_in": "r²SCAN", "before_relaxation": {"source": "a calculated one from the Alexandria database", "space_group": "Cmcm", "cell": {"a": 4.293, "b": 10.413, "c": 10.745}, "sites": [["Tl", "4c", 0, 0.0566, 0.25], ["Zn", "8f", 0, 0.3551, 0.06], ["F", "4c", 0, 0.3148, 0.25], ["F", "8f", 0, 0.1798, 0.5327], ["F", "8f", 0, 0.4535, 0.6058]]}}, "values": {"formation_energy_eV_per_atom": -2.369, "energy_above_hull_meV_per_atom": 70, "cohesive_energy_eV_per_atom": 3.55, "band_gap_eV": 3.75, "gap_is_direct": false, "least_direct_gap_eV": 4.09, "density_g_per_cm3": 6.35, "volume_Å3_per_atom": 14.06, "magnetic_order": "none", "formation_energy_with_spin_orbit_eV_per_atom": -2.345, "band_gap_with_spin_orbit_eV": 3.66, "least_direct_gap_with_spin_orbit_eV": 4.0, "dimensions_of_bonding": 3, "is_polar": false, "nearest_neighbours_Å": {"Zn–F": 2.01, "Tl–F": 2.61}, "neighbours": {"Tl": "5 F (4 at 2.61 and 1 at 2.68 Å) [4 more F at 3.16 to 3.20 Å]", "Zn": "6 F at 2.01 to 2.16 Å [ZnF₆ octahedron, angles 75 to 107°]", "F1": "2 Zn at 2.04 Å (156° apart) and 1 Tl at 2.68 Å", "F2": "3 Zn (1 at 2.04 and 2 at 2.16 Å)", "F3": "2 Zn at 2.01 and 2.02 Å (105° apart) and 2 Tl at 2.61 Å"}, "shortest_distances_of_other_pairs_Å": {"Zn–Zn": 3.2, "Tl–Zn": 3.49}, "lowest_mixture_of_other_formulas": [{"formula": "TlZnF3", "space_group": "Pm-3m", "share_of_atoms": 0.625, "formation_energy_eV_per_atom": -2.348, "structure_is_from": "the Materials Project"}, {"formula": "ZnF2", "space_group": "P4_2/mnm", "share_of_atoms": 0.375, "formation_energy_eV_per_atom": -2.591, "structure_is_from": "the Materials Project"}], "energy_above_that_mixture_meV_per_atom": 70}, "notes_on_the_results": {"notes": ["DFT reaches this structure both by itself and after a learned potential has taken the relaxation's first steps. No distortion of lower symmetry was looked for, except any that an order of spins or orbitals brings, so the crystal may be unstable against one.", "Through its 5 F, Tl shares edges with 2 Tl, and corners with 10 Zn. Through its 6 F, Zn shares edges with 3 Zn, and corners with 5 Tl and 3 Zn (Zn–F–Zn 156 to 157°).", "No moments survive from a start with parallel spins.", "The band gap is indirect, from a point near k = (0.55, 0, 0) to the zone-boundary point k = (0, 1, 0). The least direct gap lies at the zone-boundary point k = (0, 1, 0). Here k is in the reciprocal axes of the conventional cell."]}, "run_times": {"relaxation_and_ground_state": ["The learned potential PET-MAD, first guess at the structure, which DFT may not use (16 atoms): 21 s on 4 vCPUs (AMD EPYC).", "Our DFT code, r²SCAN single point, 3 runs (16 atoms): from 8 s (24 k-points) to 35 s (48 k-points, spin-polarised) on 4 vCPUs (Intel Xeon), summing to 63 s.", "Our DFT code, r²SCAN relaxation, 3 runs (16 atoms): from 12 s (24 k-points, 4 steps) to 25 s (48 k-points, 7 steps) on 4 vCPUs (Intel Xeon), summing to 51 s.", "Our DFT code, r²SCAN relaxation (16 atoms, 180 k-points, 2 steps): 7 s on 16 vCPUs (AMD EPYC).", "Our DFT code, r²SCAN single point with band energies (16 atoms, 48 k-points, bands at 72 k-points): 10 s on 16 vCPUs (Intel Xeon).", "Our DFT code, r²SCAN single point with band energies (16 atoms, 48 k-points, bands at 21 k-points): 10 s on 4 vCPUs (Intel Xeon).", "Our DFT code, r²SCAN+SOC single point with band energies (16 atoms, 24 k-points, bands at 11 k-points): 9 s on 16 vCPUs (Intel Xeon).", "Together these used 17 vCPU-minutes."]}}